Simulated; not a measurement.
{"material": "amorphous In₆₃Ga₂₉Sn₈ oxide", "nominal_atomic_percent": {"Ga": 11.42, "In": 24.8, "O": 60.63, "Sn": 3.15}, "how_its_cells_were_made": "The learned potential PET-MAD-S 1.6 cooled 6 melts of about 100 atoms (starting temperature 3400 to 3900 K) at 75 to 230 K/ps, with its pressure corrected to DFT's, to 45% of their starting temperature, and then to 300 K in a few ps. VASP, in r²SCAN+rVV10 without spin, then relaxed each glass's atoms and volume at 0 K. Springs kept the hot anions from pairing. So fast a quench leaves more disorder than a real glass has, and the composition may really crystallise or unmix.", "cell": "Number 4 of 6. One cell's values scatter about the glass's.", "atoms_in_the_cell": {"Ga": 11, "In": 25, "O": 60, "Sn": 3}, "structure": {"method": "A learned potential's quench, last relaxed in r²SCAN+rVV10 by our DFT code.", "cubic_cell_side_angstrom": 10.892, "positions_angstrom": {"Ga": [[10.46, 9.56, 1.98], [5.28, 3.82, 6.6], [8.22, 8.23, 4.41], [8.07, 3.66, 2.07], [2.64, 5.63, 5.59], [9.71, 2.77, 9.65], [9.28, 6.3, 10.3], [3.49, 6.41, 8.42], [0.02, 2.32, 1.74], [3.41, 9.18, 8.25], [3.76, 5.76, 0.67]], "In": [[9.06, 7.6, 7.52], [5.2, 1.51, 8.73], [0.44, 7.42, 4.95], [4.04, 0.21, 6.08], [6.96, 4.64, 9.81], [5.8, 1.29, 3.75], [1.21, 7.97, 10.25], [1.94, 2.54, 4.6], [9.41, 0.87, 4.03], [1.66, 0.43, 10.13], [10.08, 6.17, 2.22], [6.45, 8.31, 9.52], [7.93, 5.17, 5.12], [10.5, 4.19, 6.82], [0.29, 10.68, 6.61], [2.05, 10.86, 3.11], [5.03, 4.5, 3.71], [9.45, 10.2, 9.79], [6.45, 6.46, 1.76], [4.33, 9.91, 0.87], [2.5, 3.24, 7.94], [7.43, 9.25, 1.9], [7.11, 10.2, 6.78], [3.67, 2.36, 0.98], [8.03, 2.23, 6.63]], "O": [[2.73, 7.35, 4.91], [3.06, 5.34, 9.82], [4.76, 7.73, 8.45], [9.65, 2.59, 7.87], [5.87, 10.67, 5.17], [2.76, 0.49, 1.13], [9.13, 3.39, 5.22], [9.91, 3.82, 2.19], [8.84, 9.75, 3.49], [0.85, 4.28, 8.67], [0.61, 0.63, 4.7], [3.48, 1.05, 4.28], [0.87, 5.65, 6.0], [3.57, 5.05, 7.15], [7.59, 8.25, 6.08], [2.68, 7.33, 0.81], [9.4, 8.16, 1.46], [2.4, 10.19, 6.96], [10.36, 0.59, 2.13], [5.51, 5.49, 0.18], [1.03, 6.36, 3.13], [7.7, 10.16, 0.09], [9.09, 4.49, 9.76], [7.16, 3.2, 0.53], [4.12, 2.25, 6.99], [3.2, 4.2, 4.62], [8.94, 5.64, 6.9], [2.69, 4.22, 1.11], [1.61, 2.24, 2.62], [0.2, 6.04, 0.23], [3.02, 9.68, 10.01], [5.3, 1.16, 10.76], [0.42, 2.63, 10.82], [7.63, 6.63, 9.33], [6.82, 7.82, 3.25], [5.78, 8.35, 0.6], [2.15, 7.68, 8.37], [7.08, 1.04, 8.01], [8.35, 5.82, 1.04], [7.09, 4.82, 3.14], [10.12, 7.76, 9.4], [0.94, 9.03, 3.14], [3.58, 9.31, 2.74], [10.48, 8.7, 6.29], [4.31, 6.16, 2.53], [1.19, 2.73, 6.45], [0.16, 0.1, 8.67], [8.96, 1.36, 10.52], [6.03, 10.89, 2.04], [6.28, 2.68, 5.38], [0.34, 9.78, 0.19], [5.96, 3.62, 8.33], [4.93, 10.35, 7.93], [7.85, 1.82, 2.72], [8.02, 9.28, 8.48], [8.93, 0.38, 5.99], [9.31, 6.71, 4.2], [4.98, 2.79, 2.52], [2.99, 2.09, 9.66], [5.84, 5.26, 5.56]], "Sn": [[2.68, 7.54, 2.86], [1.32, 4.49, 10.56], [7.19, 1.18, 0.68]]}}, "density": {"method": "The volume that VASP's r²SCAN+rVV10 gave after the learned potential's quench.", "known_error": "It was 4% from the measured density (root mean square) in 45 oxide glasses and dense films.", "g_per_cm3": 6.37}, "thermal_conductivity": {"method": "Calculated by the harmonic theory of Allen and Feldman, in r²SCAN+rVV10 without spin, by our plane-wave PAW DFT code. That relaxed the cell's atoms again at its volume, to 0.003 eV/Å, and found its force constants by perturbation theory, at 500 eV and Γ. They were interpolated to 4×4×4 wavevectors, with the long-ranged forces of the Born charges. A mode's diffusivity sums its couplings to the others by the heat flux, and we gave that sum's delta function a Gaussian's standard deviation of 1.1 meV, which is four spacings of the lower half of the modes. The modes have Bose–Einstein statistics, and the structure is frozen at every temperature. Anharmonicity, the long free paths of sound waves, any electrons' heat and a film's interfaces are left out.", "known_error": "It usually reads low, and it failed its check on films. For about 55 bulk oxide glasses at room temperature, it gave a median 0.8 of the measured value, and 0.65 to 1.1 for eight in ten. About a quarter of those were measured as diffusivities, which we multiplied by our own heat capacities. For 19 oxide and nitride films the median was 0.8 too, but that range was 0.5 to 1.6, and it predicted the changes between one laboratory's films no better than assuming none. In–Zn and In–Ga–Zn oxides read 0.45 to 0.75, and no oxide of Hf or Zr could be checked. Other temperatures are nearly unchecked, and the cold values can be much lower still, as Si₃N₄'s was at 100 K.", "at_300_k_w_per_m_k": 0.734, "along_x_y_and_z_at_300_k_w_per_m_k": [0.746, 0.699, 0.756], "by_temperature_w_per_m_k": {"100 K": 0.421, "150 K": 0.546, "200 K": 0.633, "250 K": 0.693, "300 K": 0.734, "400 K": 0.783, "500 K": 0.81, "600 K": 0.826}}, "dielectric_response": {"method": "Perturbation theory in r²SCAN+rVV10 by our DFT code, on a shifted 2×2×2 mesh, with the ions' part from the harmonic modes at Γ. One soft mode can dominate that part in a cell.", "known_error": "These weren't themselves checked against measurements. In 356 oxide cells both constants were a median 2% above those of a method in VASP, whose static constant erred by about 25% against measured oxides. That one was 1.6 to 1.8 times too high for five of nine films with much La or Zr, and only 0.4 to 0.6 of the four highest measured constants, those of Nb₂O₅, SrTa₂O₆, LaLuO₃ and a bismuth borate.", "electronic_dielectric_constant": 4.22, "static_dielectric_constant": 14.6, "mean_born_charges_e": {"Ga": 2.91, "In": 3.24, "O": -2.08, "Sn": 3.96}}, "notes_on_the_results": {"remarks": ["1 of the 6 melts showed Bragg peaks at first, and ended amorphous only when cooled again, faster."]}, "run_times": ["r²SCAN+rVV10 relaxation, perturbation theory with a field and Allen–Feldman sums in our DFT code (99 atoms): 602 s on 16 vCPUs (AMD EPYC)."]}